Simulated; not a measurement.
{"step": "Ta(HN(CH3)2)(N(CH3)2)4(NH)* → Ta(N(CH3)2)4(NH)* + HN(CH3)2*", "face": "ε-TaN(10-11)", "about": "Part of a network of reactions for the thermal atomic layer deposition of TaN on itself. The slab was cut from the crystal at rev-vdW-DF2's lattice (a = 5.210, c = 2.913 Å), and is 9.2 Å thick, with its lowest 58% of atoms held and N outermost. In rev-vdW-DF2 it had the lowest surface energy of 12 endings with the film's own formula, of 4 low-index faces that aren't polar, each in its smallest cell. In rev-vdW-DF2's tests of this slab with Cl, CO and an adatom, a finer k-mesh than the energies' moved an energy of adsorption by up to 0.02 eV (0.7%), a wider cell (where the site was the same) by 0.006 eV (0.3%), and more held layers by 0.03 eV (1.1%), where the percentages are of those energies' mean size. Vibrations are taken on a rigid slab, so by the reduced mass the stretch of a bond to one of its N, other than H's, can be a quarter or more too low. The film is taken to be this form of the crystal, though it may grow in another, or be amorphous.", "method": "Plane-wave PAW DFT in our DFT code. rev-vdW-DF2 made the structures and vibrations, from starts that learned potentials proposed, and r²SCAN+rVV10, optB88-vdW and RPBE are single points on those structures. optB88-vdW is close kin to rev-vdW-DF2, so their agreement shows little, and RPBE has no dispersion, so it binds large fragments too weakly. A star marks what is adsorbed. Each fragment is alone in its cell on a clean face, where a film that grows is crowded and rough. Energies are electronic, with no zero-point energy unless they say so. The slab is Ta84N84, with its lowest 98 atoms held, in a cell of 1.96 nm² by 27.5 Å, with a dipole correction. Its k-mesh is 2×2 shifted for structures and 2×2 shifted for energies, which are extrapolated from a Gaussian smearing of 0.2 eV. Each energy had a search for lower electronic states. rev-vdW-DF2's also tested for a magnet, and the other methods have spin only where it found one. Wavenumbers are with the slab held still, so by the reduced mass the stretch of a bond to one of its atoms is too low, by up to about half where that atom is much the lighter. Reactants and products are each at their lowest found, and apart, from runs that aren't among those timed here. Atoms count as bonded within 1.22 times the sum of their covalent radii plus 0.1 Å, and hollows of different stacking aren't told apart.", "search": "The learned potential PET-MAD began 18 scans and 40 guesses with the bonds half made, and refined the lowest, which it also tried at 24 other places. Another learned potential climbed from 32 copies of the lowest tops. DFT tried 3 of the lowest paths, and a lower one may exist. Moves between sites and conformers are taken to be faster than the step. One calculator jumped between all these structures, which is the likely cause of any warning on its trajectory's energy.", "known_errors": ["Against 15 barriers of small molecules on Ru, Rh, Ir and NiAl, derived from measurements (three are those of functionals that match molecular beams, one of them RPBE), the mean absolute error was 0.41 eV (46% of the mean size) in rev-vdW-DF2, 0.50 (55%) in r²SCAN+rVV10, 0.35 (39%) in optB88-vdW and 0.16 (18%) in RPBE. On average rev-vdW-DF2 put the 7 from the gas 0.56 eV (77%) too low, the 5 splittings on the surface 0.29 eV (31%) too low and the 3 recombinations 0.28 eV (22%) too high. In rev-vdW-DF2, 29 differences between them of over 0.2 eV (0.87 on average) were 58% off, and 86% had the right sign. So rev-vdW-DF2 missed our pass mark (0.2 eV and 25%, with differences under 50% off and 85% right in sign). RPBE met it. Trends between faces are barely tested. No measured case had a halogen, a precursor or a large ligand, or was on Mo or a silicide.", "In all 26 whole reactions that were checked against tabulated enthalpies (of metal halides, carbonyls and RuO₄), all four methods put the way from the gaseous precursor to the film too far uphill, by a mean 1.6 to 1.9 eV a molecule (47% to 57% of the mean size). Their spread doesn't show this error, and how it's shared among the steps is unknown.", "A random 162 steps were searched again on PET-MAD alone, about three times as hard and from another seed. In rev-vdW-DF2 its top was over 0.1 eV lower (about 14% of a typical barrier) in 24, and that much higher in 11. Only 10 of the lower ones were converged saddles that lead to the products, and those were at most 0.5 eV lower.", "As a test of the program alone, VASP made r²SCAN+rVV10 single points on the same structures for 1099 steps of smaller fragments without spin. Its barriers differed from our DFT code's by a mean 0.004 eV (0.6% of their mean size), and by at most 0.03."], "outcome": "The top is a saddle that was converged on DFT's forces, with a negative curvature along its mode. DFT relaxations from its two sides gave the structures before and after it. Those could stop at 0.05 eV/Å, so either may be a shelf and no true minimum.", "top_above_the_reactants_eV": {"rev-vdW-DF2": 0.17, "r²SCAN+rVV10": 0.22, "optB88-vdW": 0.16, "RPBE": -0.08, "range": "0.30 eV, 190% of their mean size (0.06 eV without RPBE)"}, "reaction_energy_eV": {"rev-vdW-DF2": -3.02, "r²SCAN+rVV10": -3.2, "optB88-vdW": -2.94, "RPBE": -2.86, "range": "0.34 eV, 11% of their mean size (0.26 eV without RPBE)", "signs": "agree"}, "rates": {"about": "By transition-state theory, at kT/h over the highest in free energy of the top and the two sides, with no tunnelling, diffusion or count of equivalent paths. Where two fragments meet, a constant is per site, and is to be multiplied by both coverages. The adsorbate's atoms vibrate harmonically on a rigid slab, with imaginary modes and those under 50 cm⁻¹ raised to that, which understates the entropy of what is loosely bound.", "°C": [200, 300, 400], "forward": {"rev-vdW-DF2_zero_point_change_to_the_top_eV": -0.05, "rev-vdW-DF2_prefactor_over_the_top_at_300_°C_per_s": "4.7e+13", "log10_rate_constant_per_s": {"rev-vdW-DF2": [12.3, 12.6, 12.8], "r²SCAN+rVV10": [11.7, 12.1, 12.4], "optB88-vdW": [12.4, 12.6, 12.8], "RPBE": [13.0, 13.1, 13.1], "range": [1.3, 1.0, 0.7], "range_without_RPBE": [0.7, 0.5, 0.4]}}, "backward": {"rev-vdW-DF2_zero_point_change_to_the_top_eV": 0.02, "rev-vdW-DF2_prefactor_over_the_top_at_300_°C_per_s": "2.8e+12", "log10_rate_constant_per_s": {"rev-vdW-DF2": [-21.8, -15.8, -11.6], "r²SCAN+rVV10": [-24.2, -17.8, -13.3], "optB88-vdW": [-20.9, -15.1, -11.0], "RPBE": [-19.4, -13.9, -10.1], "range": [4.8, 3.9, 3.2], "range_without_RPBE": [3.3, 2.7, 2.3]}}}, "in_rev-vdW-DF2": {"apart": {"Ta(HN(CH3)2)(N(CH3)2)4(NH)*": "Ta to 1 Ta; C to 1 Ta; N to 1 Ta; N to 2 Ta", "Ta(N(CH3)2)4(NH)*": "Ta to 1 N and 2 Ta; N to 1 Ta (×2); N to 2 Ta", "HN(CH3)2*": "N to 1 Ta"}, "along_the_path": {"before": {"eV_against_the_top_on_the_structures_mesh": -0.16, "parting_Ta1–N6_Å": 2.51, "bonded": "Ta to 1 Ta; C to 1 Ta; N to 1 Ta; N to 2 Ta"}, "top": {"eV_against_the_top_on_the_structures_mesh": 0.0, "parting_Ta1–N6_Å": 3.3, "bonded": "Ta to 1 Ta; C to 1 Ta; N to 1 Ta; N to 2 Ta"}, "after": {"eV_against_the_top_on_the_structures_mesh": -0.92, "parting_Ta1–N6_Å": 5.21, "bonded": "Ta to 2 Ta; C to 1 Ta; H to 1 Ta; N to 1 Ta (×2); N to 2 Ta"}}, "at_the_top": {"bonds_to_the_slab_Å": {"Ta1–Ta(s)": [3.47], "C12–Ta(s)": [2.79], "N43–Ta(s)": [2.34], "N48–Ta(s)": [2.18, 2.19]}, "own_bonds_Å": {"C2–N6": 1.47, "N6–C8": 1.47, "Ta1–N16": 2.0, "C12–N16": 1.46, "N16–C17": 1.47, "Ta1–N25": 2.01, "C21–N25": 1.46, "N25–C26": 1.46, "Ta1–N34": 2.06, "C30–N34": 1.45, "N34–C35": 1.46, "Ta1–N43": 2.29, "C39–N43": 1.48, "N43–C44": 1.48, "Ta1–N48": 2.09}, "bader_charge_e": -0.63, "bader_charges_e": {"Ta1": 2.48, "C2": 0.33, "N6": -0.96, "C8": 0.3, "C12": 0.23, "N16": -1.15, "C17": 0.3, "C21": 0.33, "N25": -1.1, "C26": 0.34, "C30": 0.34, "N34": -1.12, "C35": 0.33, "C39": 0.28, "N43": -1.17, "C44": 0.28, "N48": -1.43}, "work_function_eV": {"clean": 4.27, "with_it": 3.06}, "d_band_centre_of_the_bonded_atoms_when_clean_eV": 0.88, "largest_move_of_a_slab_atom_Å": 0.21, "wavenumbers_cm-1": "62i 38 43 56 68 75 87 99 107 119 121 124 134 139 149 164 170 173 187 193 201 211 219 231 236 241 250 256 264 273 285 289 295 307 322 325 334 337 342 349 369 375 405 413 441 464 488 528 540 548 588 665 814 879 922 931 935 943 955 998 1001 1019 1024 1025 1032 1052 1057 1061 1063 1083 1096 1104 1106 1109 1113 1115 1117 1122 1160 1187 1214 1222 1225 1228 1325 1377 1380 1383 1388 1396 1404 1408 1409 1409 1412 1413 1418 1422 1424 1427 1431 1434 1435 1438 1441 1443 1447 1447 1454 1455 1461 1462 1464 1467 1483 2703 2852 2861 2864 2872 2874 2875 2884 2888 2888 2892 2894 2901 2919 2920 2927 2929 2932 2945 2967 2994 3009 3012 3037 3039 3054 3065 3066 3071 3096 3211 3405", "structure_Å": "Ta1 0.00 0.00 2.51; C2 1.14 2.92 5.09; H3 2.22 2.82 4.94; H4 0.79 2.03 5.64; H5 0.97 3.82 5.72; N6 0.47 3.00 3.79; H7 -0.53 3.14 3.95; C8 0.95 4.16 3.02; H9 0.90 5.11 3.60; H10 2.00 4.01 2.73; H11 0.35 4.27 2.11; C12 1.48 -2.63 2.08; H13 1.79 -3.20 2.97; H14 1.40 -3.42 1.28; H15 2.27 -1.89 1.88; N16 0.19 -1.98 2.28; C17 -0.85 -2.98 2.54; H18 -0.97 -3.66 1.68; H19 -0.56 -3.60 3.41; H20 -1.82 -2.50 2.74; C21 2.42 -0.40 4.28; H22 2.56 0.33 5.10; H23 3.41 -0.85 4.07; H24 1.76 -1.19 4.64; N25 1.91 0.24 3.07; C26 2.93 1.16 2.58; H27 3.15 1.94 3.33; H28 2.65 1.63 1.64; H29 3.87 0.61 2.40; C30 -1.57 0.76 5.20; H31 -2.59 0.38 5.41; H32 -1.68 1.73 4.71; H33 -1.10 0.93 6.19; N34 -0.80 -0.18 4.41; C35 -0.61 -1.36 5.25; H36 -0.11 -1.09 6.20; H37 -0.01 -2.13 4.76; H38 -1.59 -1.80 5.52; C39 -3.05 0.14 2.15; H40 -2.87 -0.85 1.72; H41 -3.98 0.52 1.70; H42 -3.22 0.06 3.24; N43 -1.92 1.06 1.86; C44 -2.36 2.40 2.33; H45 -2.72 2.37 3.38; H46 -3.21 2.75 1.71; H47 -1.56 3.14 2.21; N48 0.51 0.91 0.70; H49 0.92 1.81 1.01; Ta(s) -1.32 1.39 -0.37; Ta(s) 2.41 -2.34 -0.53; Ta(s) 1.51 0.41 -1.19"}}, "notes": ["Whatever has over nine atoms other than H is in a wider cell than the rest. Each energy is taken against its own cell's clean slab.", "In RPBE the top lies below the reactants or the products, so the barrier is only the rise to the higher of those."], "run_times": ["a search for a fragment's poses with the learned potential PET-MAD (217 atoms): 6,187 s on 16 vCPUs (Intel Xeon).", "a search for a step's saddles with the learned potential PET-MAD (217 atoms): 3,333 s on 16 vCPUs (Intel Xeon).", "rev-vdW-DF2 search for a saddle and its ends in our DFT code, with the learned potential PET-MAD choosing the steps, 2 runs (217 atoms): 3,552 to 37,371 s each on 16 vCPUs (AMD EPYC, Intel Xeon).", "rev-vdW-DF2 relaxation of a slab in our DFT code (168 atoms): 202 s on 16 vCPUs (Intel Xeon).", "a run of our DFT code that needed more memory, 2 runs (168 to 217 atoms): 312 to 821 s each on 16 vCPUs (AMD EPYC, Intel Xeon).", "rev-vdW-DF2 single point on a slab in our DFT code, with a search for lower electronic states, 2 runs (168 to 217 atoms): 773 to 890 s each on 32 vCPUs (AMD EPYC, Intel Xeon).", "r²SCAN+rVV10 single point on a slab in our DFT code, with a search for lower electronic states, 2 runs (168 to 217 atoms): 839 to 1,000 s each on 16 vCPUs (Intel Xeon).", "optB88-vdW single point on a slab in our DFT code, with a search for lower electronic states, 2 runs (168 to 217 atoms): 225 to 496 s each on 16 vCPUs (AMD EPYC, Intel Xeon).", "RPBE single point on a slab in our DFT code, with a search for lower electronic states, 2 runs (168 to 217 atoms): 249 to 431 s each on 16 vCPUs (AMD EPYC, Intel Xeon).", "rev-vdW-DF2 single point on a slab in our DFT code, with a search for lower electronic states (168 atoms): 192 s on 16 vCPUs (AMD EPYC).", "searches for saddles and their ends with a learned potential, and not DFT (217 atoms): 51 s on one shared H100.", "rev-vdW-DF2 force constants of an adsorbate by finite differences in our DFT code, 9 runs (217 atoms): 2,780 to 12,829 s each on 16 vCPUs (AMD EPYC, Intel Xeon)."]}